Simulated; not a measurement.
{"formula": "Rh4PdPt8", "space_group": "C2/m", "property": "magnetic ground state among collinear orders", "method": {"name": "r²SCAN", "program": "dft", "known_error": "On metals with no moment on V to Ni or in an f shell in our tests, it told rightly whether a magnet has a net moment or is an antiferromagnet in 4 of 7, gave moments to 7 of 18 that have no magnetic order, and made weak magnets' moments several times too large. Its competing phases and elements may have used any of our builds. Put on one zero, their energies agreed within 0.13 meV per atom in nine of ten, but about one magnetic run in fifty ended in another state."}, "notes": ["The moments are spins alone, and a site's is that within a sphere whose radius is about 0.4 of its atom's shortest bond.", "A label such as Rh1 counts that element's sites, in the structure's order.", "The values with spin–orbit coupling rest on a further run, with no atom moved and the spins started along c. All the others leave it out.", "The polarisation is averaged over about 0.1 eV.", "The magnetic orders were compared without spin–orbit coupling, which is strong on Rh, and can change which is lowest.", "r²SCAN can give a metal moments that are too large, or that the real one lacks, and can choose the wrong order."], "caution": "Some of these results are doubtful; see the notes after them.", "values": {"magnetic_order": "ferromagnetic", "kind_of_order_is_decided_in_this_method": true, "net_moment_μB_per_formula_unit": 6.82, "magnetisation_T": 0.41, "site_moments_μB": {"Rh1": 0.9, "Rh2": 1.0, "Pd": 0.32, "Pt1": 0.36, "Pt2": 0.35, "Pt3": 0.39, "Pt4": 0.36}, "spin_polarisation_at_fermi_level_percent": 12, "with_spin_orbit": {"sizes_of_spin_moments_μB": {"Rh": 0.81, "Pd": 0.25, "Pt": 0.29}, "net_spin_moment_μB_per_formula_unit": 5.62}, "without_it_on_the_same_k_points": {"sizes_of_spin_moments_μB": {"Rh": 1.0, "Pd": 0.34, "Pt": 0.39}, "net_spin_moment_μB_per_formula_unit": 7.21}, "list_of_orders": [{"order": "parallel spins", "energy_meV_per_magnetic_atom": 0}, {"order": "spins opposed in all of the Pt4–Pt4 pairs at 2.75 Å, none of the Pt4–Rh2 pairs at 2.76 Å, none of the Rh2–Rh2 pairs at 3.91 Å, none of the Pt1–Rh2 pairs at 4.79 Å and none of the Rh2–Rh2 pairs at 4.79 Å (1.0 μB on only half of the Rh and 0.2 μB on Pt)", "energy_meV_per_magnetic_atom": 18.7}, {"order": "spins opposed in none of the Pt4–Pt4 pairs at 2.75 Å, none of the Pt4–Rh2 pairs at 2.76 Å, all of the Rh2–Rh2 pairs at 3.91 Å, all of the Pt1–Rh2 pairs at 4.79 Å and 1/3 of the Rh2–Rh2 pairs at 4.79 Å (0.3 μB on only 3/4 of the Pt)", "energy_meV_per_magnetic_atom": 19.4}]}, "structure": {"cell": {"a": 8.751, "b": 3.893, "c": 11.383, "beta": 94.56}, "sites": [["Rh", "4i", 0.1537, 0, 0.5371], ["Rh", "4i", 0.3847, 0, 0.8454], ["Pd", "2a", 0, 0, 0], ["Pt", "4i", 0.0779, 0, 0.7692], ["Pt", "4i", 0.2305, 0, 0.3098], ["Pt", "4i", 0.3072, 0, 0.0765], ["Pt", "4i", 0.4602, 0, 0.6144]], "relaxed_in": "r²SCAN", "starting_structure": "a calculated one from the Alexandria database"}, "ground_state": {"method": "r²SCAN", "program": "dft", "energy_above_hull_meV_per_atom": 7}, "notes_on_the_results": {"notes": ["By their coarse meshes of k-points, the list's energies can be several meV off.", "This is the lowest state found from 50 collinear starts. The list's distances and energies, per Rh, are from rougher runs with fewer k-points, on the structure relaxed from parallel spins. With the two compared states relaxed and with the full k-points, the best other state lies 12.3 meV per Rh higher. The list leaves out further states, from +31 up."]}}